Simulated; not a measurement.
{"formula": "C8H10F3N3O4", "space_group": "P1", "property": "refractive index and optical absorption", "method": {"name": "r²SCAN+rVV10 by independent particles, moved to HSE06's gap, without excitons, local fields, phonons or spin–orbit coupling", "program": "dft", "known_error": "In our tests on three crystals of molecules or rare-gas atoms the refractive index was 6 to 9% too high, partly because their relaxed cells are denser than the measured ones."}, "notes": ["The onsets rest on HSE06's gap, which is too narrow in such crystals, and leave out excitons, which lower a real edge and so take back much of that error, or reverse it. In our two tests, that gap lay 0.3 and 0.4 eV above the measured edge of absorption.", "Coordinates of k are in the reciprocal axes of the conventional cell.", "The remaining notes are on the crystal's structure and ground state.", "In a crystal of molecules, the gap in r²SCAN+rVV10 was typically 35 to 45% narrower than by G₀W₀ in our tests."], "caution": "The crystal's structure or ground state is in some doubt; see the notes after the results.", "values": {"refractive_index_at_long_wavelengths": 1.59, "electronic_permittivity": 2.53, "refractive_index_at_589_nm": 1.61, "refractive_index_at_589_nm_by_polarisation": {"at 35° from b": 1.56, "at 36° from c": 1.62, "at 51° from a": 1.65}, "birefringence_at_long_wavelengths": 0.088, "birefringence_at_589_nm": 0.094, "abbe_number": 51, "onset_of_direct_absorption_at_1_per_μm_eV": 6.01, "onset_above_band_gap_eV": 0.31, "onset_of_direct_absorption_at_10_per_μm_eV": 6.07, "direct_absorption_at_589_nm_per_μm": 0, "efficiency_of_an_ideal_solar_cell_0.5_μm_thick_by_direct_absorption_percent": 0.0}, "structure": {"cell": {"a": 4.995, "b": 8.628, "c": 12.435, "alpha": 96.27, "beta": 102.27, "gamma": 101.14}, "sites": [["C", "1a", 0, 0, 0], ["C", "1a", 0.0533, 0.0788, 0.3474], ["C", "1a", 0.0097, 0.8122, 0.1085], ["C", "1a", 0.1041, 0.1471, 0.9558], ["C", "1a", 0.2358, 0.2936, 0.0464], ["C", "1a", 0.3667, 0.4331, 0.9951], ["C", "1a", 0.5241, 0.9465, 0.6792], ["C", "1a", 0.6001, 0.4511, 0.6744], ["C", "1a", 0.7432, 0.0493, 0.6281], ["C", "1a", 0.7609, 0.4728, 0.4901], ["C", "1a", 0.7688, 0.5158, 0.6099], ["C", "1a", 0.7565, 0.0289, 0.267], ["C", "1a", 0.7886, 0.6146, 0.4263], ["C", "1a", 0.741, 0.899, 0.9741], ["C", "1a", 0.8116, 0.5579, 0.3071], ["C", "1a", 0.9417, 0.6371, 0.7837], ["H", "1a", 0.0778, 0.7128, 0.8571], ["H", "1a", 0.1514, 0.7053, 0.6602], ["H", "1a", 0.1104, 0.433, 0.1691], ["H", "1a", 0.0839, 0.7415, 0.17], ["H", "1a", 0.2626, 0.1294, 0.9097], ["H", "1a", 0.3688, 0.9964, 0.125], ["H", "1a", 0.403, 0.2685, 0.1097], ["H", "1a", 0.3565, 0.6147, 0.3778], ["H", "1a", 0.4169, 0.3541, 0.6533], ["H", "1a", 0.5278, 0.7328, 0.5012], ["H", "1a", 0.5663, 0.3849, 0.4502], ["H", "1a", 0.5762, 0.7878, 0.3793], ["H", "1a", 0.5554, 0.9016, 0.9123], ["H", "1a", 0.5829, 0.6925, 0.0393], ["H", "1a", 0.6479, 0.4949, 0.8534], ["H", "1a", 0.9335, 0.4151, 0.482], ["H", "1a", 0.8689, 0.3745, 0.0479], ["H", "1a", 0.979, 0.7046, 0.4681], ["H", "1a", 0.9283, 0.2468, 0.1379], ["H", "1a", 0.9268, 0.1706, 0.8964], ["O", "1a", 0.045, 0.5238, 0.302], ["O", "1a", 0.2662, 0.5547, 0.9947], ["O", "1a", 0.4232, 0.8069, 0.6249], ["O", "1a", 0.4673, 1.0106, 0.7621], ["O", "1a", 0.5727, 0.412, 0.9552], ["O", "1a", 0.5915, 0.9154, 0.2869], ["O", "1a", 0.6079, 0.5481, 0.228], ["O", "1a", 0.7086, 0.1081, 0.189], ["N", "1a", 0.0253, 0.3399, 0.1032], ["N", "1a", 0.1628, 0.942, 0.0836], ["N", "1a", 0.5479, 0.6916, 0.4225], ["N", "1a", 0.7127, 0.5281, 0.7819], ["N", "1a", 0.7532, 0.7847, 0.0424], ["N", "1a", 0.9803, 0.6325, 0.6809], ["F", "1a", 0.1368, 0.9504, 0.3821], ["F", "1a", 0.2477, 0.1556, 0.3002], ["F", "1a", 0.6074, 0.1135, 0.5443], ["F", "1a", 0.92, 0.1703, 0.7011], ["F", "1a", 0.901, 0.9609, 0.5846], ["F", "1a", 1.0531, 0.1788, 0.4386]], "relaxed_in": "r²SCAN+rVV10", "starting_structure": "a measured one from the Crystallography Open Database"}, "ground_state": {"method": "r²SCAN+rVV10", "program": "dft", "energy_above_hull_meV_per_atom": 197, "magnetic_order": "none"}, "notes_on_the_results": {"notes": ["Every transition is moved up by 1.28 eV, which makes the least direct gap 5.71 eV, as in HSE06. That is also its band gap, to within 0.02 eV.", "The transition across r²SCAN+rVV10's least direct gap, at the zone-boundary point k = (0, 0, 0.5), is weak: its Kane energy 2|p|²/m is 0.02 eV, as a mean over polarisations. The first transition at that point whose mean Kane energy is 1 eV or more lies 1.41 eV higher.", "Some polarisation reaches 1 per μm at 5.73 eV, and at 6.09 eV all of them do, a spread of 0.35 eV. The first polarisation lies at 48° from a and the last at 38° from a, 75° apart. In between, the strongest absorption falls back to 0.58 per μm, at 5.85 eV.", "Up to 13 eV, the mean ε₂, smoothed by 0.1 eV, has 7 peaks, of which the lowest in energy and the most prominent are 1.2 at 6.7 eV, 1.6 at 7.1 eV, 2.0 at 7.8 eV and 1.2 at 9.2 eV.", "The remaining notes are on the crystal's structure and ground state.", "The crystal's relaxation moved far from the starting structure.", "Its volume ends 6% smaller than in the measured structure from which it began. The calculation leaves out thermal and zero-point expansion."]}, "run_times": {"this_property": ["HSE06 single point with band energies (56 atoms, 12 k-points, bands at 5 k-points): 47 s on 16 vCPUs (AMD EPYC).", "r²SCAN+rVV10 single point with independent-particle optics (56 atoms, 30 k-points, 230 bands, k·p interpolation between the k-points): 1.8 min on 16 vCPUs (Intel Xeon).", "r²SCAN+rVV10 single point with independent-particle optics (56 atoms, 30 k-points, 1 k-point for the optics, 82 empty bands): 68 s on 16 vCPUs (Intel Xeon).", "Together these used 59 vCPU-minutes."]}}